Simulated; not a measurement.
{"formula": "FeOCl", "space_group": "Pmmn", "property": "how the gap and the moments change with volume and pressure", "method": {"name": "a calculation under pressure, starting from the crystal as relaxed in PBEsol", "program": "our DFT code", "run_in": "PBEsol", "as_run": ["Our DFT code calculated the response to pressure, in PBEsol."], "in_general": "The crystal is held at 2% less and more volume, or 1% if its gap is narrow, with its shape and atoms relaxed, in the ground state's own method and magnetic order. The gap is that method's own, and not a hybrid's. No slope counts where the two sides differ widely, as when another band edge or spin state takes over. Our DFT code or VASP gives each cell's forces, stress, moments and levels. Our DFT code relaxes the atoms, and our own scripts do so for VASP, whose stress they correct for its cutoff. They also choose the cells and take differences."}, "notes": ["These calculations were built for searches that have targets. A number that is said to meet or count for no target, or not to be judged, is one that we don't rely on."], "values": {"gap's_slope_with_the_logarithm_of_the_volume_in_eV": 0.26, "gap's_slope_with_pressure_in_meV_per_GPa": null, "least_direct_gap's_slope_with_the_logarithm_of_the_volume_in_eV": 0.21, "growth_of_the_moments_for_1%_more_volume_in_%": 0.05, "bulk_modulus_under_hydrostatic_pressure_in_GPa": null}, "structure": {"origin_choice": 2, "cell": {"a": 3.324, "b": 3.64, "c": 8.16}, "sites": [["Fe", "2a", 0.25, 0.25, 0.1148], ["O", "2b", 0.25, 0.75, 0.0495], ["Cl", "2b", 0.25, 0.75, 0.685]], "relaxed_in": "PBEsol", "starting_structure": "a measured one from the Crystallography Open Database"}, "notes_on_the_results": {"notes": ["Our DFT code calculated the response to pressure, in PBEsol.", "Under pressure: with 1% less and more volume (steps of 0.01 in ln V), and the shape and atoms relaxed, in the same magnetic order, the pressure changes by +0.08 and −0.07 GPa, which is a bulk modulus of 7.1 GPa. Each 1% of volume changes a by 0.02%, b by 0.03% and c by 0.95%. Since layers, chains and molecules are too easily squeezed without dispersion forces, that modulus can't be trusted, and nor can a slope per GPa, so neither counts for a target.", "The PBEsol gap changes by −3 meV when squeezed and by +2 meV when stretched, so dE/d ln V is 0.26 eV and dE/dP is −37.4 meV per GPa.", "The least direct gap changes by −2 meV when squeezed and by +2 meV when stretched, so its dE/d ln V is 0.21 eV and its dE/dP is −29.7 meV per GPa.", "The integral of the spin density's size, which is 1.28 μB per atom, changes by −0.06% when squeezed and by +0.05% when stretched, so d ln m/d ln V is 0.05."]}, "run_times": {"this_calculation": ["Our DFT code, PBEsol relaxation in a fixed cell, 7 runs (12 atoms, 192 k-points, spin-polarised): from 7 s (1 step) to 53 s (6 steps) on 16 vCPUs, summing to 2.9 min.", "Our DFT code, PBEsol single point with band energies, 3 runs (12 atoms, 192 k-points, spin-polarised): from 24 s (bands at 231 k-points) to 24 s (bands at 210 k-points) on 16 vCPUs, summing to 72 s.", "Together these used 66 vCPU-minutes."]}}